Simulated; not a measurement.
{"formula": "MoMnCo21B6", "space_group": "F-43m", "property": "relaxed structure and formation energy", "method": {"name": "r²SCAN", "program": "dft", "known_error": "On magnetic metals in our tests, it missed measured formation enthalpies by 0.08 eV per atom and volumes by 2% on average. Its competing phases and elements may have used any of our builds. Put on one zero, their energies agreed within 0.13 meV per atom in nine of ten, but about one magnetic run in fifty ended in another state."}, "notes": ["A learned potential took the relaxation's first steps, and DFT finished it. No distortion of lower symmetry was looked for, except any that an order of spins or orbitals brings, so the crystal may be unstable against one.", "The hull is built from a list of measured and predicted phases of these elements, in the same method. Most of those were relaxed by a learned potential and then loosely by DFT, which in a few left the potential's cell as it was.", "In our tests the cohesive energies of 22 transition metals missed by 0.4 eV per atom on average, and a compound carries its elements' errors in proportion.", "The states at the Fermi level are averaged over about 0.1 eV.", "A label such as Co1 counts that element's sites, in the structure's order.", "Our list of phases has no other structure of this formula, so none was compared.", "The relaxed crystal is itself among the listed phases, one from the Materials Project.", "r²SCAN puts the magnetic metals Cr, Fe and Co too low in energy beside many of their compounds, so one that has been made can seem unstable, most of all where that element is among its competing phases. In our tests, the formation energies of CoSb, Co₂P, Zr₂Co, HfCo₂, FeGe, FeSi and Cr₃Si lay about 0.1 to 0.2 eV per atom above measured ones, but those of Pt's alloys with Cr or Fe (CrPt₃, FePt, FePt₃ and Fe₃Pt) lay about as far below.", "r²SCAN can give a metal moments that are too large, or that the real one lacks, and can choose the wrong order."], "structure": {"cell": {"a": 10.41}, "sites": [["Mo", "4a", 0, 0, 0], ["Mn", "4b", 0.5, 0.5, 0.5], ["Co", "4c", 0.25, 0.25, 0.25], ["Co", "16e", 0.6331, 0.6331, 0.6331], ["Co", "16e", 0.869, 0.869, 0.869], ["Co", "48h", 0.0788, 0.0788, 0.2499], ["B", "24g", 0.5262, 0.25, 0.25]], "relaxed_in": "r²SCAN", "before_relaxation": {"source": "a calculated one from the Materials Project", "space_group": "F-43m", "cell": {"a": 10.404}, "sites": [["Mo", "4a", 0, 0, 0], ["Mn", "4b", 0.5, 0.5, 0.5], ["Co", "4c", 0.25, 0.25, 0.25], ["Co", "16e", 0.6275, 0.6275, 0.6275], ["Co", "16e", 0.8671, 0.8671, 0.8671], ["Co", "48h", 0.0807, 0.0807, 0.2509], ["B", "24g", 0.5249, 0.25, 0.25]]}}, "values": {"formation_energy_eV_per_atom": -0.122, "energy_above_hull_meV_per_atom": 35, "cohesive_energy_eV_per_atom": 5.13, "band_gap_eV": 0.0, "states_at_fermi_level_per_eV_per_atom": 0.68, "unenhanced_sommerfeld_coefficient_mJ_per_K2_per_mol_of_atoms": 1.61, "density_g_per_cm3": 8.56, "volume_Å3_per_atom": 9.73, "magnetic_order": "ferromagnetic", "kind_of_order_is_decided_in_this_method": true, "net_moment_μB_per_formula_unit": 30.13, "dimensions_of_bonding": 3, "is_polar": false, "nearest_neighbours_Å": {"Co–B": 2.05, "Co–Co": 2.32, "Mo–Co": 2.36, "Mn–Co": 2.4}, "neighbours": {"Mo": "16 Co (4 at 2.36 and 12 at 2.85 Å)", "Mn": "16 Co (4 at 2.40 and 12 at 2.85 Å)", "Co1": "12 Co at 2.52 Å", "Co2": "3 B at 2.05 Å, 1 Mn at 2.40 Å and 9 Co (3 at 2.46 and 6 at 2.58 Å)", "Co3": "3 B at 2.06 Å, 1 Mo at 2.36 Å and 9 Co (3 at 2.46 and 6 at 2.57 Å)", "Co4": "2 B at 2.09 Å (153° apart), 10 Co at 2.32 to 2.58 Å, 1 Mo at 2.85 Å and 1 Mn at 2.85 Å", "B": "8 Co (2 at 2.05, 2 at 2.06 and 4 at 2.09 Å) [BCo₈ square antiprism]"}, "lowest_mixture_of_other_formulas": [{"formula": "Co", "share_of_atoms": 0.534}, {"formula": "CoB", "space_group": "Pnma", "share_of_atoms": 0.276, "formation_energy_eV_per_atom": -0.287, "structure_is_from": "the Materials Project"}, {"formula": "MnCoB", "space_group": "Pmma", "share_of_atoms": 0.103, "formation_energy_eV_per_atom": -0.376, "structure_is_from": "Alexandria"}, {"formula": "Mo2CoB2", "space_group": "Immm", "share_of_atoms": 0.086, "formation_energy_eV_per_atom": -0.461, "structure_is_from": "the Materials Project"}], "energy_above_that_mixture_meV_per_atom": 35}, "notes_on_the_results": {"notes": ["The formation energy is relative to bcc Mo, antiferromagnetic δ-Mn (lower in r²SCAN than its usual form), ferromagnetic fcc Co (lower in r²SCAN than its usual form) and α-rhombohedral B."]}, "run_times": {"relaxation_and_ground_state": ["The learned potential PET-OMat, first guess at the structure, which DFT may not use (29 atoms): 11 s on 4 vCPUs (AMD EPYC).", "r²SCAN single point, 18 runs (29 atoms, spin-polarised): from 41 s (128 k-points, light settings) to 2.7 min (5×5×5 k-mesh, light settings) on 4 vCPUs (Intel Xeon), summing to 20 min.", "r²SCAN single point, 3 runs (spin-polarised): from 18 s to 49 s (both of those: 29 atoms, 7×7×7 k-mesh) on 16 vCPUs, summing to 99 s.", "r²SCAN relaxation, 2 runs (29 atoms, 5×5×5 k-mesh, spin-polarised): 17 s (5 steps) and 31 s (4 steps) on 16 vCPUs.", "r²SCAN single point with band energies (29 atoms, 7×7×7 k-mesh, bands at 47 k-points, spin-polarised): 1.7 min on 16 vCPUs (Intel Xeon).", "Together these used 2.5 vCPU-hours."]}}